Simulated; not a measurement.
{"formula": "Ca3Cu4Ga2", "space_group": "C2/m", "property": "orbital make-up of the electronic states", "method": {"name": "r²SCAN, with Löwdin's projections of the states", "program": "our DFT code", "known_error": "In our tests on 61 crystals, our DFT code and VASP agreed within 0.05 eV on a centre and 1 point on a share nine times in ten, but another choice of orbitals often changes a share by 10 to 60% of itself, and typically moves a centre by 0.1 eV, or by 0.3 for an early metal's d and 0.7 for a metal's p."}, "notes": ["Our DFT code projects the states on free atoms' orbitals, made orthogonal by Löwdin's method, and our own script averages over energy, so counts and shares are approximate.", "A shell's centre is the mean energy of the middle 80% of its filled states, over all its element's atoms, and its marks are the means around their 10% and 90% points. Its count includes its share of the bonds, so a formally empty shell has one too.", "Energies are from the Fermi level, and states are counted down to −12 eV, or −17 for Ga 4s and Ga 4p. A shell may have gaps between its marks, so its centre is a mean and needn't be a level. Weight in a distant band can pull a mark far out, and the centre too.", "Densities of states are of both spins, and are converged to about 5%, except beside narrow peaks and in dips. Those at the Fermi level are averaged over about 0.1 eV, so beside a steep edge they take in its tail.", "The rest of the states lies in shells that aren't named, such as most elements' outer s, or in no orbital, as between the atoms. Most metals' empty p shells aren't projected on, so their neighbours' counts and shares take in part of that weight.", "The empty d shell of Ca is projected on for the shares, and not for the counts.", "The d shell of Ca is wide enough to take in part of the neighbours' states, so its weight at the Fermi level can be too high."], "caution": "The crystal's structure or ground state is in some doubt; see the notes after the results.", "structure": {"cell": {"a": 10.494, "b": 4.329, "c": 8.3, "beta": 109.94}, "sites": [["Ca", "2a", 0, 0, 0], ["Ca", "4i", 0.3663, 0, 0.3054], ["Cu", "4i", 0.0994, 0, 0.4288], ["Cu", "4i", 0.2708, 0, 0.9319], ["Ga", "4i", 0.3358, 0, 0.6687]], "relaxed_in": "r²SCAN", "starting_structure": "a calculated one from the Alexandria database"}, "values": {"filled_shells": {"Cu 3d": {"electrons_per_atom": 9.8, "centre_eV": -3.01, "lower_mark_eV": -3.5, "upper_mark_eV": -2.4}, "Ga 4s": {"electrons_per_atom": 1.6, "centre_eV": -6.08, "lower_mark_eV": -8.1, "upper_mark_eV": -1.6}, "Ga 4p": {"electrons_per_atom": 3.0, "centre_eV": -2.15, "lower_mark_eV": -4.7, "upper_mark_eV": -0.2}}, "states_at_the_fermi_level_per_eV_per_atom": 0.53, "mean_states_per_eV_per_atom_in_ranges_from_the_fermi_level": {"−1.5 to 0 eV": 0.43, "−0.3 to 0 eV": 0.55, "0 to 0.3 eV": 0.5, "0 to 1.5 eV": 0.46}, "shares_at_the_fermi_level_percent": {"Ga 4p": 39, "Ca 3d": 28, "Cu 3d": 8, "Ga 4s": 2, "the rest": 23}, "states_at_the_fermi_level_per_eV_per_atom_of_its_element": {"Ca 3d": 0.45, "Cu 3d": 0.097, "Ga 4s": 0.049, "Ga 4p": 0.91}}, "ground_state": {"method": "r²SCAN", "program": "our DFT code", "energy_above_hull_meV_per_atom": 63, "magnetic_order": "none"}, "notes_on_the_results": {"notes": ["Within 1.5 eV of the Fermi level the density of states, per eV and atom and averaged over about 0.1 eV, is highest (0.57) at −0.15 eV. Within 1.5 eV of the Fermi level it is lowest (0.35) at −1.45 eV.", "The remaining notes are on the crystal's structure and ground state.", "The crystal lies 63 meV per atom above another structure of this formula, one from OQMD in space group C2/m too but with its atoms arranged differently."]}, "run_times": {"this_property": ["Our DFT code, r²SCAN single point with density of states, 2 runs (9 atoms, 405 k-points, 2,601-point k-mesh for the density of states): 45 to 50 s each on 16 vCPUs (AMD EPYC).", "Of these, the runs added for the analysis of the shells (methods run: r²SCAN) used 13 vCPU-minutes.", "Of these, the runs added for the analysis of the Fermi level (methods run: r²SCAN) used 12 vCPU-minutes.", "A calculation may also rest on runs that weren't added for it."]}}